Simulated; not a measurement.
{"formula": "Mg2CrPd5", "space_group": "Pbam", "property": "altermagnetism and spin splitting", "method": {"name": "r²SCAN", "program": "dft", "known_error": "Its classing of a given order agreed with a second analysis for all 137 antiferromagnets in our tests, so it is as sure as the calculated order and structure."}, "notes": ["In the calculated order, spins are opposed in all of the Cr–Cr pairs at 4.16 Å and in none at 5.45 Å. The real crystal's pattern can be another.", "The remaining notes are on the crystal's structure and ground state.", "r²SCAN puts the magnetic metals Cr, Fe and Co too low in energy beside many of their compounds, so one that has been made can seem unstable, most of all where that element is among its competing phases.", "r²SCAN can give a metal moments that are too large, or that the real one lacks, and can choose the wrong order."], "structure": {"cell": {"a": 5.452, "b": 10.738, "c": 4.161}, "sites": [["Mg", "4g", 0.1834, 0.3634, 0], ["Cr", "2b", 0, 0, 0.5], ["Pd", "2d", 0, 0.5, 0.5], ["Pd", "4g", 0.1918, 0.1117, 0], ["Pd", "4h", 0.0756, 0.7565, 0.5]], "relaxed_in": "r²SCAN", "starting_structure": "a calculated one from the Alexandria database"}, "values": {"is_altermagnet": false, "largest_spin_moment_within_a_sphere_μB": 3.35, "best_other_order_less_best_altermagnet_meV_per_magnetic_atom": -24}, "ground_state": {"method": "r²SCAN", "program": "dft", "energy_above_hull_meV_per_atom": 31, "magnetic_order": "antiferromagnetic"}, "notes_on_the_results": {"notes": ["It isn't an altermagnet, since a translation takes one spin's atoms to the other's, which makes the two spins' bands the same at every k-point. Of the orders that were searched, the best altermagnet lies 24 meV per Cr higher. That compares the best order of each sort on the structure and k-points of the search's rougher runs, and so leaves out what each gains by relaxing."]}}